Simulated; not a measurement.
{"series": "On bare β-Ga₂O₃(010), one Ga atom takes 1 of an anionic ligand", "what_changes": "the ligand", "about": "These values are gathered from the members' own records, and the series may have further members that aren't given here. A pair of members is compared in the methods that have both. The methods disagree on it if two put it in opposite orders, each by more than any stated margin, and it's otherwise too close to tell if one is within that margin. Signs are counted likewise. A percentage is null where the mean size is within the margin. Agreement between methods doesn't show that they're right.", "quantities": [{"quantity": "the energy to take up the last ligand from its acid, in eV", "methods_and_checks": ["A model of a step in thermal atomic layer etching. Materials and reagents are varied systematically, so this pair needn't be a known or workable etch. Each value is the energy of its equation's right side less the left, so a large positive one is a very unfavourable step. What isn't in square brackets is a gas. Each gas is the one written molecule, though some would condense or form dimers, as those of Al and Ga do strongly. Plane-wave PAW DFT, with no zero-point terms. Learned potentials proposed the structures, r²SCAN+rVV10 converged them, and any other method is a single point on those. RPBE has no dispersion term, so can put a state that dispersion binds, as it does a large adsorbed molecule, far too high. This sort missed our check against whether acetylacetone etches oxide powders continuously, a little or not at all, which tests only an order. Over 9 cases, the energy of an atom's whole removal from one flat face in r²SCAN+rVV10 put 7 of 20 like pairs (35%) in the measured order, where the mark was 75% and chance gives 50%. So these energies alone don't tell which oxides an acid etches. No other acid was tested. Split afterwards, 4 of 6 pairs of one valence were right, but only 3 of the other 14. The likely reason is that these energies lack the entropy of the gas that is used up, and so favour a metal that takes more ligands. With two or more ligands on the atom, one search alone can miss a far lower form. "], "members": [{"member": "CF₃COO", "note": "[surface] + CF₃COOH → [Ga with 1 CF₃COO, 1 H]. The whole face can rebuild to a lower form.", "r²SCAN+rVV10": -3.57, "HSE06-D3(BJ)": -3.49, "rev-vdW-DF2": -3.08, "RPBE": -2.26, "ωB97M-V": -3.52}, {"member": "CH₃COO", "note": "[surface] + CH₃COOH → [Ga with 1 CH₃COO, 1 H]. The whole face can rebuild to a lower form.", "r²SCAN+rVV10": -3.59, "HSE06-D3(BJ)": -3.51, "rev-vdW-DF2": -3.11, "RPBE": -2.29, "ωB97M-V": -3.55}, {"member": "HCOO", "note": "[surface] + HCOOH → [Ga with 1 HCOO, 1 H]. The whole face can rebuild to a lower form.", "r²SCAN+rVV10": -3.54, "HSE06-D3(BJ)": -3.45, "rev-vdW-DF2": -3.06, "RPBE": -2.28, "ωB97M-V": -3.49}, {"member": "Me₂amd", "note": "[surface] + H(Me₂amd) → [Ga with 1 Me₂amd, 1 H]. With 1 Me₂amd, 1 of the surface's own O has changed site. That state's energy includes this, on which the methods can differ much. Me₂amd is N,N'-dimethylacetamidinate. The whole face can rebuild to a lower form.", "r²SCAN+rVV10": -4.06, "HSE06-D3(BJ)": -4.14, "rev-vdW-DF2": -3.66, "RPBE": -2.7, "ωB97M-V": -4.04}, {"member": "OCH₃", "note": "[surface] + CH₃OH → [Ga with 1 OCH₃, 1 H]. With 1 OCH₃, 1 of the surface's own O has changed site. That state's energy includes this, on which the methods can differ much. The whole face can rebuild to a lower form.", "r²SCAN+rVV10": -2.98, "HSE06-D3(BJ)": -3.02, "rev-vdW-DF2": -2.71, "RPBE": -2.36, "ωB97M-V": -2.94}, {"member": "OiPr", "note": "[surface] + iPrOH → [Ga with 1 OiPr, 1 H]. With 1 OiPr, 1 of the surface's own O has changed site. That state's energy includes this, on which the methods can differ much. OiPr is isopropoxide. The whole face can rebuild to a lower form.", "r²SCAN+rVV10": -3.21, "HSE06-D3(BJ)": -3.26, "rev-vdW-DF2": -2.9, "RPBE": -2.33, "ωB97M-V": -3.18}, {"member": "SCH₃", "note": "[surface] + CH₃SH → [Ga with 1 SCH₃, 1 H]. The whole face can rebuild to a lower form.", "r²SCAN+rVV10": -3.32, "HSE06-D3(BJ)": -3.41, "rev-vdW-DF2": -3.01, "RPBE": -2.26, "ωB97M-V": -3.24}, {"member": "acac", "note": "[surface] + Hacac → [Ga with 1 acac, 1 H]. With 1 acac, 1 of the surface's own O has changed site. That state's energy includes this, on which the methods can differ much. acac is acetylacetonate. The whole face can rebuild to a lower form.", "r²SCAN+rVV10": -3.84, "HSE06-D3(BJ)": -3.82, "rev-vdW-DF2": -3.28, "RPBE": -2.25, "ωB97M-V": -3.91}, {"member": "acnac", "note": "[surface] + Hacnac → [Ga with 1 acnac, 1 H]. With 1 acnac, 1 of the surface's own O has changed site. That state's energy includes this, on which the methods can differ much. acnac is 4-iminopent-2-en-2-olate. The whole face can rebuild to a lower form.", "r²SCAN+rVV10": -4.05, "HSE06-D3(BJ)": -4.1, "rev-vdW-DF2": -3.55, "RPBE": -2.36, "ωB97M-V": -4.21}, {"member": "dmae", "note": "[surface] + Hdmae → [Ga with 1 dmae, 1 H]. With 1 dmae, 1 of the surface's own O has changed site. That state's energy includes this, on which the methods can differ much. dmae is 2-dimethylaminoethoxide. The whole face can rebuild to a lower form.", "r²SCAN+rVV10": -4.24, "HSE06-D3(BJ)": -4.16, "rev-vdW-DF2": -3.73, "RPBE": -2.27, "ωB97M-V": -4.33}, {"member": "hfac", "note": "[surface] + Hhfac → [Ga with 1 hfac, 1 H]. With 1 hfac, 1 of the surface's own O has changed site. That state's energy includes this, on which the methods can differ much. hfac is hexafluoroacetylacetonate. By a learned potential, the surface with 1 hfac on its Ga atom and 1 H on its O atoms is metastable by about 0.4 eV. The whole face can rebuild to a lower form.", "r²SCAN+rVV10": -3.53, "HSE06-D3(BJ)": -3.41, "rev-vdW-DF2": -2.89, "RPBE": -1.81, "ωB97M-V": -3.53}, {"member": "tfac", "note": "[surface] + Htfac → [Ga with 1 tfac, 1 H]. With 1 tfac, 1 of the surface's own O has changed site. That state's energy includes this, on which the methods can differ much. tfac is trifluoroacetylacetonate. By a learned potential, the surface with 1 tfac on its Ga atom and 1 H on its O atoms is metastable by about 0.3 eV. The whole face can rebuild to a lower form.", "r²SCAN+rVV10": -3.62, "HSE06-D3(BJ)": -3.57, "rev-vdW-DF2": -3.06, "RPBE": -1.94, "ωB97M-V": -3.76}], "agreement": {"margin": 0.03, "all methods but RPBE": {"on_each_member's_sign": {"agree": 12, "disagree": 0}, "on_each_pair's_order": {"agree": 54, "disagree": 4, "too_close_to_tell": 8}}, "all methods": {"on_each_member's_sign": {"agree": 12, "disagree": 0}, "on_each_pair's_order": {"agree": 21, "disagree": 26, "too_close_to_tell": 19}}, "HSE06-D3(BJ) against r²SCAN+rVV10": {"on_each_member's_sign": {"agree": 12, "disagree": 0}, "on_each_pair's_order": {"agree": 59, "disagree": 0, "too_close_to_tell": 7}, "mean_difference": 0.0175, "mean_absolute_difference_as_percent_of_the_mean_size": 1.9, "mean_absolute_difference_in_changes_between_members_as_percent_of_their_mean_size": 20.4}, "rev-vdW-DF2 against r²SCAN+rVV10": {"on_each_member's_sign": {"agree": 12, "disagree": 0}, "on_each_pair's_order": {"agree": 57, "disagree": 1, "too_close_to_tell": 8}, "mean_difference": 0.459, "mean_absolute_difference_as_percent_of_the_mean_size": 12.7, "mean_absolute_difference_in_changes_between_members_as_percent_of_their_mean_size": 30.6}, "ωB97M-V against r²SCAN+rVV10": {"on_each_member's_sign": {"agree": 12, "disagree": 0}, "on_each_pair's_order": {"agree": 59, "disagree": 0, "too_close_to_tell": 7}, "mean_difference": -0.0125, "mean_absolute_difference_as_percent_of_the_mean_size": 1.8, "mean_absolute_difference_in_changes_between_members_as_percent_of_their_mean_size": 21.1}, "RPBE against r²SCAN+rVV10": {"on_each_member's_sign": {"agree": 12, "disagree": 0}, "on_each_pair's_order": {"agree": 23, "disagree": 23, "too_close_to_tell": 20}, "mean_difference": 1.37, "mean_absolute_difference_as_percent_of_the_mean_size": 37.7, "mean_absolute_difference_in_changes_between_members_as_percent_of_their_mean_size": 105.0}}}]}